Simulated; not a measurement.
{"formula": "Hf2TiPd2Cu2As4", "space_group": "Pm", "property": "relaxed structure and formation energy", "method": {"name": "r²SCAN", "program": "dft", "known_error": "On compounds other than oxides and halides in our tests, it missed measured formation enthalpies by 0.06 eV per atom and volumes by 1.6% on average. Its competing phases and elements may have used any of our builds. Put on one zero, their energies agreed within 0.13 meV per atom in nine of ten, but about one magnetic run in fifty ended in another state."}, "notes": ["A learned potential took the relaxation's first steps, and DFT finished it. No distortion of lower symmetry was looked for, except any that an order of spins or orbitals brings, so the crystal may be unstable against one.", "The values with spin–orbit coupling rest on a further run, with no atom moved and the spins started along c. All the others leave it out.", "The hull is built from a list of measured and predicted phases of these elements, in the same method. Most of those were relaxed by a learned potential and then loosely by DFT, which in a few left the potential's cell as it was.", "In our tests the cohesive energies of 22 transition metals missed by 0.4 eV per atom on average, and a compound carries its elements' errors in proportion.", "The states at the Fermi level are averaged over about 0.1 eV.", "A label such as Hf1 counts that element's sites, in the structure's order.", "Our list of phases has no other structure of this formula, so none was compared."], "caution": "Some of these results are doubtful; see the notes after them.", "values": {"formation_energy_eV_per_atom": -0.664, "energy_above_hull_meV_per_atom": 68, "cohesive_energy_eV_per_atom": 4.74, "band_gap_eV": 0.0, "states_at_fermi_level_per_eV_per_atom": 0.38, "unenhanced_sommerfeld_coefficient_mJ_per_K2_per_mol_of_atoms": 0.89, "density_g_per_cm3": 9.29, "volume_Å3_per_atom": 16.97, "magnetic_order": "antiferromagnetic", "kind_of_order_is_decided_in_this_method": true, "net_moment_μB_per_formula_unit": 0.0, "formation_energy_with_spin_orbit_eV_per_atom": -0.662, "band_gap_with_spin_orbit_eV": 0.0, "states_at_fermi_level_with_spin_orbit_per_eV_per_atom": 0.38, "dimensions_of_bonding": 3, "is_polar": true, "nearest_neighbours_Å": {"Cu–As": 2.38, "Pd–As": 2.5, "Ti–As": 2.55, "Hf–As": 2.72}, "neighbours": {"Hf1": "5 As (2 at 2.72, 1 at 2.81 and 2 at 2.88 Å), 3 Pd (2 at 2.89 and 1 at 3.15 Å), 3 Cu (1 at 2.93 and 2 at 2.99 Å), 2 Ti at 3.34 and 3.38 Å and 2 Hf at 3.36 Å [1 more As at 3.79 Å]", "Hf2": "5 As (2 at 2.72, 1 at 2.82 and 2 at 2.87 Å), 3 Cu (1 at 2.85 and 2 at 3.00 Å), 3 Pd (2 at 2.86 and 1 at 3.07 Å) and 2 Hf at 3.36 Å", "Ti": "5 As (1 at 2.55, 2 at 2.65 and 2 at 2.68 Å), 3 Pd (2 at 2.96 and 1 at 3.02 Å), 3 Cu (2 at 3.10 and 1 at 3.24 Å) and 2 Hf at 3.34 and 3.38 Å", "Pd1": "4 As (1 at 2.50, 1 at 2.58 and 2 at 2.61 Å), 3 Hf (2 at 2.86 and 1 at 3.15 Å), 2 Pd at 2.93 Å and 1 Ti at 3.02 Å", "Pd2": "4 As (2 at 2.52, 1 at 2.56 and 1 at 2.62 Å), 3 Hf (2 at 2.89 and 1 at 3.07 Å), 2 Pd at 2.93 Å and 2 Ti at 2.96 Å", "Cu1": "4 As (1 at 2.38, 2 at 2.46 and 1 at 2.56 Å), 2 Cu at 2.62 Å and 3 Hf (1 at 2.93 and 2 at 3.00 Å) [CuAs₄ tetrahedron, angles 100 to 115°]", "Cu2": "4 As (2 at 2.45, 1 at 2.47 and 1 at 2.49 Å), 2 Cu at 2.62 Å, 3 Hf (1 at 2.85 and 2 at 2.99 Å) and 2 Ti at 3.10 Å [CuAs₄ tetrahedron, angles 101 to 118°]", "As1": "3 Cu (2 at 2.45 and 1 at 2.56 Å), 1 Pd at 2.50 Å, 1 Ti at 2.55 Å and 2 Hf at 2.87 Å", "As2": "1 Cu at 2.38 Å, 3 Pd (2 at 2.52 and 1 at 2.58 Å) and 3 Hf (2 at 2.72 and 1 at 2.81 Å)", "As3": "1 Cu at 2.47 Å, 3 Pd (2 at 2.61 and 1 at 2.62 Å), 2 Ti at 2.65 Å and 3 Hf (2 at 2.72 and 1 at 2.82 Å)", "As4": "3 Cu (2 at 2.46 and 1 at 2.49 Å), 1 Pd at 2.56 Å, 2 Ti at 2.68 Å and 2 Hf at 2.88 Å"}, "shortest_distances_of_other_pairs_Å": {"Ti–Ti": 3.84}, "lowest_mixture_of_other_formulas": [{"formula": "Hf3Pd4As4", "space_group": "Pm", "share_of_atoms": 0.429, "formation_energy_eV_per_atom": -0.847, "structure_is_from": "OQMD"}, {"formula": "TiAs", "space_group": "P6_3/mmc", "share_of_atoms": 0.182, "formation_energy_eV_per_atom": -1.06, "structure_is_from": "the Materials Project"}, {"formula": "Cu", "share_of_atoms": 0.182}, {"formula": "HfAs", "space_group": "P6_3/mmc", "share_of_atoms": 0.13, "formation_energy_eV_per_atom": -1.151, "structure_is_from": "the Materials Project"}, {"formula": "PdAs2", "space_group": "Pa-3", "share_of_atoms": 0.078, "formation_energy_eV_per_atom": -0.345, "structure_is_from": "the Materials Project"}], "energy_above_that_mixture_meV_per_atom": 68}, "structure": {"cell": {"a": 6.418, "b": 3.839, "c": 7.577, "beta": 90.95}, "sites": [["Hf", "1a", 0, 0, 0], ["Hf", "1b", 0.0862, 0.5, 0.3581], ["Ti", "1a", 0.5, 0, 0.8687], ["Pd", "1a", 0.3919, 0, 0.2554], ["Pd", "1b", 0.6951, 0.5, 0.1187], ["Cu", "1a", 0.9066, 0, 0.6199], ["Cu", "1b", 0.1552, 0.5, 0.7301], ["As", "1a", 0.3016, 0, 0.5748], ["As", "1a", 0.7882, 0, 0.3209], ["As", "1b", 0.2978, 0.5, 0.0345], ["As", "1b", 0.7739, 0.5, 0.7881]], "relaxed_in": "r²SCAN", "before_relaxation": {"source": "a calculated one from the Open Quantum Materials Database", "space_group": "Pm", "cell": {"a": 6.433, "b": 3.857, "c": 7.625, "beta": 90.59}, "sites": [["Hf", "1a", 0, 0, 0], ["Hf", "1b", 0.0858, 0.5, 0.3595], ["Ti", "1a", 0.4999, 0, 0.8707], ["Pd", "1a", 0.391, 0, 0.2564], ["Pd", "1b", 0.6957, 0.5, 0.121], ["Cu", "1a", 0.9063, 0, 0.6206], ["Cu", "1b", 0.1595, 0.5, 0.7311], ["As", "1a", 0.3056, 0, 0.5762], ["As", "1a", 0.7874, 0, 0.3217], ["As", "1b", 0.2983, 0.5, 0.0357], ["As", "1b", 0.7735, 0.5, 0.79]]}}, "notes_on_the_results": {"notes": ["Through its 5 As, Hf1 shares edges with 4 Hf, 2 Ti, 3 Pd and 3 Cu, and corners with 4 Ti, 5 Pd and 3 Cu. Through its 5 As, Hf2 shares edges with 4 Hf, 3 Pd and 3 Cu, and corners with 4 Ti, 5 Pd and 3 Cu. Through its 5 As, Ti shares edges with 2 Hf, 2 Ti, 3 Pd and 3 Cu, and corners with 8 Hf, 3 Pd and 5 Cu. Through its 4 As, Pd1 shares edges with 3 Hf, 1 Ti and 2 Pd, and corners with 5 Hf, 3 Ti, 2 Pd (Pd–As–Pd 95°) and 6 Cu. Through its 4 As, Pd2 shares edges with 3 Hf, 2 Ti and 2 Pd, and corners with 5 Hf, 2 Pd (Pd–As–Pd 99°) and 6 Cu. Through its 4 As, Cu1 shares edges with 3 Hf, 1 Ti and 2 Cu, and corners with 3 Hf, 3 Ti, 6 Pd and 2 Cu (Cu–As–Cu 102°). Through its 4 As, Cu2 shares edges with 3 Hf, 2 Ti and 2 Cu, and corners with 3 Hf, 2 Ti, 6 Pd and 2 Cu (Cu–As–Cu 103°).", "The formation energy is relative to hcp Hf, ω-Ti (lower in r²SCAN than its usual form), fcc Pd (ferromagnetic in r²SCAN, unlike the real metal; the moments lower that metal by about 10 meV per Pd atom), fcc Cu and black As (not its usual form).", "DFT often gives a metal weak moments that the real one lacks, so this one's may not be real."]}, "run_times": {"relaxation_and_ground_state": ["The learned potential PET-MAD, first guess at the structure, which DFT may not use (11 atoms): 13 s on 4 vCPUs (Intel Xeon).", "r²SCAN single point, 2 runs (11 atoms): 28 s (240 k-points, light settings) and 31 s (54 k-points, spin-polarised) on 4 vCPUs (Intel Xeon).", "r²SCAN single point, 14 runs (spin-polarised): from 12 s (11 atoms, 240 k-points, light settings) to 77 s (22 atoms, 240 k-points) on 16 vCPUs, summing to 8.5 min.", "r²SCAN relaxation, 2 runs (spin-polarised): 43 s (11 atoms, 210 k-points, 6 steps) and 76 s (22 atoms, 112 k-points, 4 steps) on 16 vCPUs (AMD EPYC).", "r²SCAN single point with band energies (22 atoms, 240 k-points, bands at 197 k-points, spin-polarised): 2.8 min on 16 vCPUs (AMD EPYC).", "r²SCAN single point with density of states (22 atoms, 54 k-points, 432-point k-mesh for the density of states, spin-polarised): 73 s on 16 vCPUs (AMD EPYC).", "r²SCAN+SOC single point with density of states (22 atoms, 54 k-points, 432-point k-mesh for the density of states): 3.2 min on 16 vCPUs (AMD EPYC).", "Together these used 4.8 vCPU-hours."]}}